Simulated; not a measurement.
{"series": "A molecule breaks one of a surface atom's bonds (the proton's relay: H₂O; the surface: amorphous SiO₂ with 4.1 OH per nm²; the site: 1; the bond: to *O (a back bond); the atom's end groups: F; the atom's bonds to the solid: 3)", "what_changes": "the etchant", "about": "These values are gathered from the members' own records, and the series may have further members that aren't given here. A pair of members is compared in the methods that have both. The methods disagree on it if two put it in opposite orders, each by more than any stated margin, and it's otherwise too close to tell if one is within that margin. Signs are counted likewise. A percentage is null where the mean size is within the margin. Agreement between methods doesn't show that they're right.", "quantities": [{"quantity": "the barrier from the lowest earlier minimum on the surface to the saddle, in eV", "methods_and_checks": ["Plane-wave PAW DFT on slabs in VASP 6.6.1, with no zero-point terms. A learned potential proposed the structures, r²SCAN+rVV10 converged them, and any other method is a single point on those. Where 17 saddles from the same search were set against experiments, mostly for small molecules on silicon and metals, r²SCAN+rVV10's energy from the gas was off by 0.38 eV on average (70% of their mean size), and too low in 16. Against seven measured activation energies of eliminations from silanes, halodisilanes and germanes in the gas, r²SCAN+rVV10 with zero-point terms was off by 0.18 eV on average (8%), and missed our mark on the changes between like reactions (0.28 eV off, or about 100% of their mean size). On those molecules ωB97M-V (7%) and CCSD(T) (5%) met our marks. The highest step of one atom's removal didn't predict the measured activation energies of eight whole etches of Si and SiO₂, and missed our mark. Three of those, all by halogens or their atoms, had a stage for which no path to a stable product was found, and the other five were off by 0.8 eV on average (about 80%). These checks, and any counts of repeated searches, are from calculations in our DFT code, another code. The quickest 26 of 28 steps that were searched afresh in both codes had the same sort of outcome, though in one a search found only a part of the path. Their r²SCAN+rVV10 barriers and other energies differed by a mean 0.018 eV (under 2%), and by at most 0.05 eV but for two reaction energies (0.13 and 0.28 eV), whose searches probably found different products. The other 2 weren't compared. RPBE has no dispersion term, so can put a state that dispersion binds, as it does a large adsorbed molecule, far too high. The methods' agreement is therefore also counted without it. A value “on a cluster” is a hybrid's on the slab, corrected to the named method on a cluster that is cut from it, and so isn't independent of that hybrid's."], "members": [{"member": "HCl", "note": "Its own record lists a doubt. It counts from a form of the surface 0.25 eV below the prepared one.", "r²SCAN+rVV10": 1.15, "CCSD(T) on a cluster": 1.21, "HSE06-D3(BJ)": 1.11, "rev-vdW-DF2": 1.04, "RPBE": 1.21, "ωB97M-V on a cluster": 1.09}, {"member": "H₂O", "note": "Its own record lists a doubt. It counts from a form of the surface 0.20 eV below the prepared one.", "r²SCAN+rVV10": 0.85, "CCSD(T) on a cluster": 1.1, "HSE06-D3(BJ)": 0.9, "rev-vdW-DF2": 0.77, "RPBE": 0.9, "ωB97M-V on a cluster": 0.95}], "agreement": {"margin": 0.03, "all methods but CCSD(T) on a cluster and RPBE and ωB97M-V on a cluster": {"on_each_member's_sign": {"agree": 2, "disagree": 0}, "on_each_pair's_order": {"agree": 1, "disagree": 0}}, "all methods": {"on_each_member's_sign": {"agree": 2, "disagree": 0}, "on_each_pair's_order": {"agree": 1, "disagree": 0}}, "HSE06-D3(BJ) against r²SCAN+rVV10": {"on_each_member's_sign": {"agree": 2, "disagree": 0}, "on_each_pair's_order": {"agree": 1, "disagree": 0}, "mean_difference": 0.005, "mean_absolute_difference_as_percent_of_the_mean_size": 4.5, "mean_absolute_difference_in_changes_between_members_as_percent_of_their_mean_size": 30.0}, "rev-vdW-DF2 against r²SCAN+rVV10": {"on_each_member's_sign": {"agree": 2, "disagree": 0}, "on_each_pair's_order": {"agree": 1, "disagree": 0}, "mean_difference": -0.095, "mean_absolute_difference_as_percent_of_the_mean_size": 9.5, "mean_absolute_difference_in_changes_between_members_as_percent_of_their_mean_size": 10.0}, "CCSD(T) on a cluster against r²SCAN+rVV10": {"on_each_member's_sign": {"agree": 2, "disagree": 0}, "on_each_pair's_order": {"agree": 1, "disagree": 0}, "mean_difference": 0.155, "mean_absolute_difference_as_percent_of_the_mean_size": 15.5, "mean_absolute_difference_in_changes_between_members_as_percent_of_their_mean_size": 63.3}, "RPBE against r²SCAN+rVV10": {"on_each_member's_sign": {"agree": 2, "disagree": 0}, "on_each_pair's_order": {"agree": 1, "disagree": 0}, "mean_difference": 0.055, "mean_absolute_difference_as_percent_of_the_mean_size": 5.5, "mean_absolute_difference_in_changes_between_members_as_percent_of_their_mean_size": 3.3}, "ωB97M-V on a cluster against r²SCAN+rVV10": {"on_each_member's_sign": {"agree": 2, "disagree": 0}, "on_each_pair's_order": {"agree": 1, "disagree": 0}, "mean_difference": 0.02, "mean_absolute_difference_as_percent_of_the_mean_size": 8.0, "mean_absolute_difference_in_changes_between_members_as_percent_of_their_mean_size": 53.3}}}, {"quantity": "the largest rise on the whole way from the reactants to the products, any desorption included, in eV", "methods_and_checks": ["Plane-wave PAW DFT on slabs in VASP 6.6.1, with no zero-point terms. A learned potential proposed the structures, r²SCAN+rVV10 converged them, and any other method is a single point on those. Where 17 saddles from the same search were set against experiments, mostly for small molecules on silicon and metals, r²SCAN+rVV10's energy from the gas was off by 0.38 eV on average (70% of their mean size), and too low in 16. Against seven measured activation energies of eliminations from silanes, halodisilanes and germanes in the gas, r²SCAN+rVV10 with zero-point terms was off by 0.18 eV on average (8%), and missed our mark on the changes between like reactions (0.28 eV off, or about 100% of their mean size). On those molecules ωB97M-V (7%) and CCSD(T) (5%) met our marks. The highest step of one atom's removal didn't predict the measured activation energies of eight whole etches of Si and SiO₂, and missed our mark. Three of those, all by halogens or their atoms, had a stage for which no path to a stable product was found, and the other five were off by 0.8 eV on average (about 80%). These checks, and any counts of repeated searches, are from calculations in our DFT code, another code. The quickest 26 of 28 steps that were searched afresh in both codes had the same sort of outcome, though in one a search found only a part of the path. Their r²SCAN+rVV10 barriers and other energies differed by a mean 0.018 eV (under 2%), and by at most 0.05 eV but for two reaction energies (0.13 and 0.28 eV), whose searches probably found different products. The other 2 weren't compared. RPBE has no dispersion term, so can put a state that dispersion binds, as it does a large adsorbed molecule, far too high. The methods' agreement is therefore also counted without it. A value “on a cluster” is a hybrid's on the slab, corrected to the named method on a cluster that is cut from it, and so isn't independent of that hybrid's."], "members": [{"member": "HCl", "note": "Its own record lists a doubt. It counts from a form of the surface 0.25 eV below the prepared one.", "r²SCAN+rVV10": 1.15, "CCSD(T) on a cluster": 1.21, "HSE06-D3(BJ)": 1.11, "rev-vdW-DF2": 1.04, "RPBE": 1.21, "ωB97M-V on a cluster": 1.09}, {"member": "H₂O", "note": "Its own record lists a doubt. It counts from a form of the surface 0.20 eV below the prepared one.", "r²SCAN+rVV10": 0.85, "CCSD(T) on a cluster": 1.1, "HSE06-D3(BJ)": 0.9, "rev-vdW-DF2": 0.77, "RPBE": 0.9, "ωB97M-V on a cluster": 0.95}], "agreement": {"margin": 0.03, "all methods but CCSD(T) on a cluster and RPBE and ωB97M-V on a cluster": {"on_each_member's_sign": {"agree": 2, "disagree": 0}, "on_each_pair's_order": {"agree": 1, "disagree": 0}}, "all methods": {"on_each_member's_sign": {"agree": 2, "disagree": 0}, "on_each_pair's_order": {"agree": 1, "disagree": 0}}, "HSE06-D3(BJ) against r²SCAN+rVV10": {"on_each_member's_sign": {"agree": 2, "disagree": 0}, "on_each_pair's_order": {"agree": 1, "disagree": 0}, "mean_difference": 0.005, "mean_absolute_difference_as_percent_of_the_mean_size": 4.5, "mean_absolute_difference_in_changes_between_members_as_percent_of_their_mean_size": 30.0}, "rev-vdW-DF2 against r²SCAN+rVV10": {"on_each_member's_sign": {"agree": 2, "disagree": 0}, "on_each_pair's_order": {"agree": 1, "disagree": 0}, "mean_difference": -0.095, "mean_absolute_difference_as_percent_of_the_mean_size": 9.5, "mean_absolute_difference_in_changes_between_members_as_percent_of_their_mean_size": 10.0}, "CCSD(T) on a cluster against r²SCAN+rVV10": {"on_each_member's_sign": {"agree": 2, "disagree": 0}, "on_each_pair's_order": {"agree": 1, "disagree": 0}, "mean_difference": 0.155, "mean_absolute_difference_as_percent_of_the_mean_size": 15.5, "mean_absolute_difference_in_changes_between_members_as_percent_of_their_mean_size": 63.3}, "RPBE against r²SCAN+rVV10": {"on_each_member's_sign": {"agree": 2, "disagree": 0}, "on_each_pair's_order": {"agree": 1, "disagree": 0}, "mean_difference": 0.055, "mean_absolute_difference_as_percent_of_the_mean_size": 5.5, "mean_absolute_difference_in_changes_between_members_as_percent_of_their_mean_size": 3.3}, "ωB97M-V on a cluster against r²SCAN+rVV10": {"on_each_member's_sign": {"agree": 2, "disagree": 0}, "on_each_pair's_order": {"agree": 1, "disagree": 0}, "mean_difference": 0.02, "mean_absolute_difference_as_percent_of_the_mean_size": 8.0, "mean_absolute_difference_in_changes_between_members_as_percent_of_their_mean_size": 53.3}}}, {"quantity": "the saddle's energy from the gas, in eV", "methods_and_checks": ["Plane-wave PAW DFT on slabs in VASP 6.6.1, with no zero-point terms. A learned potential proposed the structures, r²SCAN+rVV10 converged them, and any other method is a single point on those. Where 17 saddles from the same search were set against experiments, mostly for small molecules on silicon and metals, r²SCAN+rVV10's energy from the gas was off by 0.38 eV on average (70% of their mean size), and too low in 16. Against seven measured activation energies of eliminations from silanes, halodisilanes and germanes in the gas, r²SCAN+rVV10 with zero-point terms was off by 0.18 eV on average (8%), and missed our mark on the changes between like reactions (0.28 eV off, or about 100% of their mean size). On those molecules ωB97M-V (7%) and CCSD(T) (5%) met our marks. The highest step of one atom's removal didn't predict the measured activation energies of eight whole etches of Si and SiO₂, and missed our mark. Three of those, all by halogens or their atoms, had a stage for which no path to a stable product was found, and the other five were off by 0.8 eV on average (about 80%). These checks, and any counts of repeated searches, are from calculations in our DFT code, another code. The quickest 26 of 28 steps that were searched afresh in both codes had the same sort of outcome, though in one a search found only a part of the path. Their r²SCAN+rVV10 barriers and other energies differed by a mean 0.018 eV (under 2%), and by at most 0.05 eV but for two reaction energies (0.13 and 0.28 eV), whose searches probably found different products. The other 2 weren't compared. RPBE has no dispersion term, so can put a state that dispersion binds, as it does a large adsorbed molecule, far too high. The methods' agreement is therefore also counted without it. A value “on a cluster” is a hybrid's on the slab, corrected to the named method on a cluster that is cut from it, and so isn't independent of that hybrid's."], "members": [{"member": "HCl", "note": "Its own record lists a doubt. It counts from a form of the surface 0.25 eV below the prepared one.", "r²SCAN+rVV10": 0.08, "CCSD(T) on a cluster": 0.41, "HSE06-D3(BJ)": 0.16, "rev-vdW-DF2": 0.06, "RPBE": 1.07, "ωB97M-V on a cluster": 0.24}, {"member": "H₂O", "note": "Its own record lists a doubt. It counts from a form of the surface 0.20 eV below the prepared one.", "r²SCAN+rVV10": -0.42, "CCSD(T) on a cluster": -0.01, "HSE06-D3(BJ)": -0.25, "rev-vdW-DF2": -0.4, "RPBE": 0.45, "ωB97M-V on a cluster": -0.18}], "agreement": {"margin": 0.03, "all methods but CCSD(T) on a cluster and RPBE and ωB97M-V on a cluster": {"on_each_member's_sign": {"agree": 2, "disagree": 0}, "on_each_pair's_order": {"agree": 1, "disagree": 0}}, "all methods": {"on_each_member's_sign": {"agree": 1, "disagree": 1}, "on_each_pair's_order": {"agree": 1, "disagree": 0}}, "HSE06-D3(BJ) against r²SCAN+rVV10": {"on_each_member's_sign": {"agree": 2, "disagree": 0}, "on_each_pair's_order": {"agree": 1, "disagree": 0}, "mean_difference": 0.125, "mean_absolute_difference_as_percent_of_the_mean_size": 50.0, "mean_absolute_difference_in_changes_between_members_as_percent_of_their_mean_size": 18.0}, "rev-vdW-DF2 against r²SCAN+rVV10": {"on_each_member's_sign": {"agree": 2, "disagree": 0}, "on_each_pair's_order": {"agree": 1, "disagree": 0}, "mean_difference": 0.0, "mean_absolute_difference_as_percent_of_the_mean_size": 8.0, "mean_absolute_difference_in_changes_between_members_as_percent_of_their_mean_size": 8.0}, "CCSD(T) on a cluster against r²SCAN+rVV10": {"on_each_member's_sign": {"agree": 1, "disagree": 0, "too_close_to_tell": 1}, "on_each_pair's_order": {"agree": 1, "disagree": 0}, "mean_difference": 0.37, "mean_absolute_difference_as_percent_of_the_mean_size": 148.0, "mean_absolute_difference_in_changes_between_members_as_percent_of_their_mean_size": 16.0}, "RPBE against r²SCAN+rVV10": {"on_each_member's_sign": {"agree": 1, "disagree": 1}, "on_each_pair's_order": {"agree": 1, "disagree": 0}, "mean_difference": 0.93, "mean_absolute_difference_as_percent_of_the_mean_size": 372.0, "mean_absolute_difference_in_changes_between_members_as_percent_of_their_mean_size": 24.0}, "ωB97M-V on a cluster against r²SCAN+rVV10": {"on_each_member's_sign": {"agree": 2, "disagree": 0}, "on_each_pair's_order": {"agree": 1, "disagree": 0}, "mean_difference": 0.2, "mean_absolute_difference_as_percent_of_the_mean_size": 80.0, "mean_absolute_difference_in_changes_between_members_as_percent_of_their_mean_size": 16.0}}}, {"quantity": "the adsorption energy, in eV", "methods_and_checks": ["Plane-wave PAW DFT on slabs in VASP 6.6.1, with no zero-point terms. A learned potential proposed the structures, r²SCAN+rVV10 converged them, and any other method is a single point on those. Where 17 saddles from the same search were set against experiments, mostly for small molecules on silicon and metals, r²SCAN+rVV10's energy from the gas was off by 0.38 eV on average (70% of their mean size), and too low in 16. Against seven measured activation energies of eliminations from silanes, halodisilanes and germanes in the gas, r²SCAN+rVV10 with zero-point terms was off by 0.18 eV on average (8%), and missed our mark on the changes between like reactions (0.28 eV off, or about 100% of their mean size). On those molecules ωB97M-V (7%) and CCSD(T) (5%) met our marks. The highest step of one atom's removal didn't predict the measured activation energies of eight whole etches of Si and SiO₂, and missed our mark. Three of those, all by halogens or their atoms, had a stage for which no path to a stable product was found, and the other five were off by 0.8 eV on average (about 80%). These checks, and any counts of repeated searches, are from calculations in our DFT code, another code. The quickest 26 of 28 steps that were searched afresh in both codes had the same sort of outcome, though in one a search found only a part of the path. Their r²SCAN+rVV10 barriers and other energies differed by a mean 0.018 eV (under 2%), and by at most 0.05 eV but for two reaction energies (0.13 and 0.28 eV), whose searches probably found different products. The other 2 weren't compared. RPBE has no dispersion term, so can put a state that dispersion binds, as it does a large adsorbed molecule, far too high. The methods' agreement is therefore also counted without it. A value “on a cluster” is a hybrid's on the slab, corrected to the named method on a cluster that is cut from it, and so isn't independent of that hybrid's."], "members": [{"member": "HCl", "note": "Its own record lists a doubt. It counts from a form of the surface 0.25 eV below the prepared one.", "r²SCAN+rVV10": -1.08, "CCSD(T) on a cluster": -0.8, "HSE06-D3(BJ)": -0.95, "rev-vdW-DF2": -0.98, "RPBE": -0.13, "ωB97M-V on a cluster": -0.85}, {"member": "H₂O", "note": "Its own record lists a doubt. It counts from a form of the surface 0.20 eV below the prepared one.", "r²SCAN+rVV10": -1.27, "CCSD(T) on a cluster": -1.11, "HSE06-D3(BJ)": -1.15, "rev-vdW-DF2": -1.17, "RPBE": -0.44, "ωB97M-V on a cluster": -1.13}], "agreement": {"margin": 0.03, "all methods but CCSD(T) on a cluster and RPBE and ωB97M-V on a cluster": {"on_each_member's_sign": {"agree": 2, "disagree": 0}, "on_each_pair's_order": {"agree": 1, "disagree": 0}}, "all methods": {"on_each_member's_sign": {"agree": 2, "disagree": 0}, "on_each_pair's_order": {"agree": 1, "disagree": 0}}, "HSE06-D3(BJ) against r²SCAN+rVV10": {"on_each_member's_sign": {"agree": 2, "disagree": 0}, "on_each_pair's_order": {"agree": 1, "disagree": 0}, "mean_difference": 0.125, "mean_absolute_difference_as_percent_of_the_mean_size": 10.6, "mean_absolute_difference_in_changes_between_members_as_percent_of_their_mean_size": 5.3}, "rev-vdW-DF2 against r²SCAN+rVV10": {"on_each_member's_sign": {"agree": 2, "disagree": 0}, "on_each_pair's_order": {"agree": 1, "disagree": 0}, "mean_difference": 0.1, "mean_absolute_difference_as_percent_of_the_mean_size": 8.5, "mean_absolute_difference_in_changes_between_members_as_percent_of_their_mean_size": 0.0}, "CCSD(T) on a cluster against r²SCAN+rVV10": {"on_each_member's_sign": {"agree": 2, "disagree": 0}, "on_each_pair's_order": {"agree": 1, "disagree": 0}, "mean_difference": 0.22, "mean_absolute_difference_as_percent_of_the_mean_size": 18.7, "mean_absolute_difference_in_changes_between_members_as_percent_of_their_mean_size": 63.2}, "RPBE against r²SCAN+rVV10": {"on_each_member's_sign": {"agree": 2, "disagree": 0}, "on_each_pair's_order": {"agree": 1, "disagree": 0}, "mean_difference": 0.89, "mean_absolute_difference_as_percent_of_the_mean_size": 75.7, "mean_absolute_difference_in_changes_between_members_as_percent_of_their_mean_size": 63.2}, "ωB97M-V on a cluster against r²SCAN+rVV10": {"on_each_member's_sign": {"agree": 2, "disagree": 0}, "on_each_pair's_order": {"agree": 1, "disagree": 0}, "mean_difference": 0.185, "mean_absolute_difference_as_percent_of_the_mean_size": 15.7, "mean_absolute_difference_in_changes_between_members_as_percent_of_their_mean_size": 47.4}}}, {"quantity": "the reaction energy, in eV", "methods_and_checks": ["Plane-wave PAW DFT on slabs in VASP 6.6.1, with no zero-point terms. A learned potential proposed the structures, r²SCAN+rVV10 converged them, and any other method is a single point on those. Where 17 saddles from the same search were set against experiments, mostly for small molecules on silicon and metals, r²SCAN+rVV10's energy from the gas was off by 0.38 eV on average (70% of their mean size), and too low in 16. Against seven measured activation energies of eliminations from silanes, halodisilanes and germanes in the gas, r²SCAN+rVV10 with zero-point terms was off by 0.18 eV on average (8%), and missed our mark on the changes between like reactions (0.28 eV off, or about 100% of their mean size). On those molecules ωB97M-V (7%) and CCSD(T) (5%) met our marks. The highest step of one atom's removal didn't predict the measured activation energies of eight whole etches of Si and SiO₂, and missed our mark. Three of those, all by halogens or their atoms, had a stage for which no path to a stable product was found, and the other five were off by 0.8 eV on average (about 80%). These checks, and any counts of repeated searches, are from calculations in our DFT code, another code. The quickest 26 of 28 steps that were searched afresh in both codes had the same sort of outcome, though in one a search found only a part of the path. Their r²SCAN+rVV10 barriers and other energies differed by a mean 0.018 eV (under 2%), and by at most 0.05 eV but for two reaction energies (0.13 and 0.28 eV), whose searches probably found different products. The other 2 weren't compared. RPBE has no dispersion term, so can put a state that dispersion binds, as it does a large adsorbed molecule, far too high. The methods' agreement is therefore also counted without it. A value “on a cluster” is a hybrid's on the slab, corrected to the named method on a cluster that is cut from it, and so isn't independent of that hybrid's."], "members": [{"member": "HCl", "note": "Its own record lists a doubt. It counts from a form of the surface 0.25 eV below the prepared one. It's to the lowest product found. The path's own is -0.70 eV in r²SCAN+rVV10. ", "r²SCAN+rVV10": -0.84, "HSE06-D3(BJ)": -0.86, "rev-vdW-DF2": -0.83, "RPBE": -0.84}, {"member": "H₂O", "note": "Its own record lists a doubt. It counts from a form of the surface 0.20 eV below the prepared one.", "r²SCAN+rVV10": -1.34, "CCSD(T) on a cluster": -1.28, "HSE06-D3(BJ)": -1.34, "rev-vdW-DF2": -1.28, "RPBE": -1.06, "ωB97M-V on a cluster": -1.31}], "agreement": {"margin": 0.03, "all methods but RPBE and CCSD(T) on a cluster and ωB97M-V on a cluster": {"on_each_member's_sign": {"agree": 2, "disagree": 0}, "on_each_pair's_order": {"agree": 1, "disagree": 0}}, "all methods": {"on_each_member's_sign": {"agree": 2, "disagree": 0}, "on_each_pair's_order": {"agree": 1, "disagree": 0}}, "HSE06-D3(BJ) against r²SCAN+rVV10": {"on_each_member's_sign": {"agree": 2, "disagree": 0}, "on_each_pair's_order": {"agree": 1, "disagree": 0}, "mean_difference": -0.01, "mean_absolute_difference_as_percent_of_the_mean_size": 0.9, "mean_absolute_difference_in_changes_between_members_as_percent_of_their_mean_size": 4.0}, "rev-vdW-DF2 against r²SCAN+rVV10": {"on_each_member's_sign": {"agree": 2, "disagree": 0}, "on_each_pair's_order": {"agree": 1, "disagree": 0}, "mean_difference": 0.035, "mean_absolute_difference_as_percent_of_the_mean_size": 3.2, "mean_absolute_difference_in_changes_between_members_as_percent_of_their_mean_size": 10.0}, "RPBE against r²SCAN+rVV10": {"on_each_member's_sign": {"agree": 2, "disagree": 0}, "on_each_pair's_order": {"agree": 1, "disagree": 0}, "mean_difference": 0.14, "mean_absolute_difference_as_percent_of_the_mean_size": 12.8, "mean_absolute_difference_in_changes_between_members_as_percent_of_their_mean_size": 56.0}}}]}